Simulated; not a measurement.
{"formula": "Y5Mg2Fe2", "space_group": "Cmce", "property": "orbital make-up of the electronic states", "method": {"name": "r²SCAN, with Löwdin's projections of the states", "program": "our DFT code", "known_error": "In our tests on 61 crystals, our DFT code and VASP agreed within 0.05 eV on a centre and 1 point on a share nine times in ten, but another choice of orbitals often changes a share by 10 to 60% of itself, and typically moves a centre by 0.1 eV, or by 0.3 for an early metal's d and 0.7 for a metal's p."}, "notes": ["Our DFT code projects the states on free atoms' orbitals, made orthogonal by Löwdin's method, and our own script averages over energy, so counts and shares are approximate.", "A shell's centre is the mean energy of the middle 80% of its filled states, over all its element's atoms, and its marks are the means around their 10% and 90% points. Its count includes its share of the bonds, so a formally empty shell has one too.", "Energies are from the Fermi level, and states are counted down to −12 eV, or −17 for Y 4d. A shell may have gaps between its marks, so its centre is a mean and needn't be a level. Weight in a distant band can pull a mark far out, and the centre too.", "Densities of states are of both spins, and are converged to about 5%, except beside narrow peaks and in dips. Those at the Fermi level are averaged over about 0.1 eV, so beside a steep edge they take in its tail.", "The rest of the states lies in shells that aren't named, such as most elements' outer s, or in no orbital, as between the atoms. Most metals' empty p shells aren't projected on, so their neighbours' counts and shares take in part of that weight.", "The d shell of Y is wide enough to take in part of the neighbours' states, so its weight in the filled states and at the Fermi level can be too high.", "The remaining notes are on the crystal's structure and ground state.", "r²SCAN puts the magnetic metals Cr, Fe and Co too low in energy beside many of their compounds, so one that has been made can seem unstable, most of all where that element is among its competing phases.", "r²SCAN can give a metal moments that are too large, or that the real one lacks, and can choose the wrong order."], "caution": "The crystal's structure or ground state is in some doubt; see the notes after the results.", "values": {"filled_shells": {"Y 4d": {"electrons_per_atom": 2.2, "centre_eV": -1.31, "lower_mark_eV": -2.9, "upper_mark_eV": -0.2}, "Fe 3d": {"electrons_per_atom": 6.8, "centre_eV": -2.23, "lower_mark_eV": -3.5, "upper_mark_eV": -0.7}}, "states_at_the_fermi_level_per_eV_per_atom": 0.75, "mean_states_per_eV_per_atom_in_ranges_from_the_fermi_level": {"−1.5 to 0 eV": 1.0, "−0.3 to 0 eV": 0.92, "0 to 0.3 eV": 0.72, "0 to 1.5 eV": 1.05}, "shares_at_the_fermi_level_percent": {"Y 4d": 58, "Fe 3d": 15, "the rest": 27}, "states_at_the_fermi_level_per_eV_per_atom_of_its_element": {"Y 4d": 0.79, "Fe 3d": 0.51}}, "structure": {"cell": {"a": 17.659, "b": 7.33, "c": 7.354}, "sites": [["Y", "4a", 0, 0, 0], ["Y", "16g", 0.1173, 0.193, 0.3094], ["Mg", "8d", 0.2335, 0, 0], ["Fe", "8f", 0, 0.1045, 0.6057]], "relaxed_in": "r²SCAN", "starting_structure": "a calculated one from the Alexandria database"}, "ground_state": {"method": "r²SCAN", "program": "our DFT code", "energy_above_hull_meV_per_atom": 125, "magnetic_order": "antiferromagnetic"}, "notes_on_the_results": {"notes": ["Within 1.5 eV of the Fermi level the density of states, per eV and atom and averaged over about 0.1 eV, is highest (1.57) at +1.00 eV. Within 1.5 eV of the Fermi level it is lowest (0.60) at +0.35 eV.", "The remaining notes are on the crystal's structure and ground state.", "In its magnetic order, a distortion strains the crystal by up to 1.0% and shifts atoms by up to 0.03 Å, which is averaged out in the structure that is given."]}, "run_times": {"this_property": ["Our DFT code, r²SCAN single point with density of states (36 atoms, 4×4×4 k-mesh, 392-point k-mesh for the density of states, spin-polarised): 24 min on 16 vCPUs (Intel Xeon)."]}}